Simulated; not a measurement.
{"formula": "GeTeSe", "space_group": "P1", "property": "infrared spectrum", "method": {"name": "r²SCAN+rVV10, from the harmonic vibrations at Γ and the Born charges, with the response to a field in r²SCAN", "program": "dft", "known_error": "In our tests of r²SCAN on 200 measured infrared and Raman lines of 41 crystals, half of the frequencies were within 1.6% and nine in ten within 7%, soft ones worst, but no intensity was compared with a measurement."}, "notes": ["By symmetry, the optical modes are 15A, seen in both Raman and infrared spectra.", "Only a few kinds of bond are examined in naming a mode's motion, so it may also stretch others.", "The lines are at their harmonic, transverse frequencies. Stability away from Γ wasn't calculated. Intensities are areas, averaged over directions and for a mole of the formula as it's written. A relative one has the largest as 100. Only the main shares of the kinetic energy are given.", "The remaining notes are on the crystal's structure and ground state.", "The ground state's two gaps alone don't show whether spin–orbit coupling has inverted the bands."], "caution": "Some of these results are doubtful; see the notes after them.", "values": {"infrared_active_lines": 15, "strongest_line_cm-1": 196, "its_intensity_km_per_mol": 181, "total_intensity_km_per_mol": 475, "highest_polar_longitudinal_frequency_cm-1": 291, "lines": [{"frequency_cm-1": 38, "symmetry": "A", "relative_intensity": 3, "raman_active": true, "kinetic_energy": "Se 62%, Te 26%"}, {"frequency_cm-1": 43, "symmetry": "A", "relative_intensity": 1, "raman_active": true, "kinetic_energy": "Te 64%, Se 20%, Ge 17%"}, {"frequency_cm-1": 50, "symmetry": "A", "relative_intensity": 3, "raman_active": true, "kinetic_energy": "Te 56%, Se 26%, Ge 18%"}, {"frequency_cm-1": 57, "symmetry": "A", "relative_intensity": 2, "raman_active": true, "kinetic_energy": "Se 45%, Te 29%, Ge 26%"}, {"frequency_cm-1": 70, "symmetry": "A", "relative_intensity": 3, "raman_active": true, "kinetic_energy": "Se 52%, Te 34%"}, {"frequency_cm-1": 93, "symmetry": "A", "relative_intensity": 9, "raman_active": true, "kinetic_energy": "Se 37%, Te 34%, Ge 29%"}, {"frequency_cm-1": 106, "symmetry": "A", "relative_intensity": 3, "raman_active": true, "kinetic_energy": "Te 62%, Se 25%"}, {"frequency_cm-1": 147, "symmetry": "A", "relative_intensity": 2, "raman_active": true, "kinetic_energy": "Te 59%, Se 34%"}, {"frequency_cm-1": 169, "symmetry": "A", "relative_intensity": 13, "raman_active": true, "kinetic_energy": "Se 65%, Te 21%"}, {"frequency_cm-1": 196, "symmetry": "A", "relative_intensity": 100, "raman_active": true, "kinetic_energy": "Ge 52%, Se 43%", "motion": "stretches Ge–Se"}, {"frequency_cm-1": 206, "symmetry": "A", "relative_intensity": 12, "raman_active": true, "kinetic_energy": "Ge 63%, Te 33%"}, {"frequency_cm-1": 242, "symmetry": "A", "relative_intensity": 32, "raman_active": true, "kinetic_energy": "Ge 63%, Se 26%"}, {"frequency_cm-1": 247, "symmetry": "A", "relative_intensity": 23, "raman_active": true, "kinetic_energy": "Ge 60%, Se 29%", "motion": "stretches Ge–Se"}, {"frequency_cm-1": 263, "symmetry": "A", "relative_intensity": 39, "raman_active": true, "kinetic_energy": "Ge 71%, Te 16%"}, {"frequency_cm-1": 288, "symmetry": "A", "relative_intensity": 18, "raman_active": true, "kinetic_energy": "Ge 65%, Se 34%", "motion": "stretches Ge–Se"}]}, "structure": {"cell": {"a": 3.859, "b": 6.475, "c": 7.579, "alpha": 78.45, "beta": 77.23, "gamma": 89.78}, "sites": [["Ge", "1a", 0, 0, 0], ["Ge", "1a", 0.1815, 0.5385, 0.7189], ["Te", "1a", 0.0991, 0.9441, 0.6614], ["Te", "1a", 0.4134, 0.8053, 0.1977], ["Se", "1a", 0.0352, 0.3591, 0.0304], ["Se", "1a", 0.7622, 0.4308, 0.5564]], "relaxed_in": "r²SCAN+rVV10", "starting_structure": "a calculated one from the Alexandria database"}, "ground_state": {"method": "r²SCAN+rVV10", "program": "dft", "energy_above_hull_meV_per_atom": 65, "magnetic_order": "none"}, "notes_on_the_results": {"notes": ["The Born charges, as means over directions and each element's atoms, are 2.46 for Ge, −0.77 for Te and −1.69 for Se. A line's dipole needn't follow from the mean Born charges, since their principal values run from 1.64 to 3.63 for Ge, from −1.90 to 0.56 for Te and from −3.78 to −0.37 for Se.", "Spin–orbit coupling may invert the bands, and these values, which leave it out, could then be far off.", "The remaining notes are on the crystal's structure and ground state.", "In r²SCAN+rVV10, a gap as narrow as this crystal's is often half the real one, or less."]}, "run_times": {"this_property": ["r²SCAN+rVV10 finite-difference Γ-point phonons with their ground state (6 atoms, 240 k-points): 3.9 min on 16 vCPUs (Intel Xeon).", "r²SCAN DFPT permittivity and Born charges with their ground state (6 atoms, 240 k-points, further k-points of its own for the field's response): 6.9 min on 16 vCPUs (Intel Xeon).", "Together these used 2.9 vCPU-hours."]}}